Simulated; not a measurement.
{"formula": "HgSe", "space_group": "F-43m", "property": "the optical frequencies, with the atoms that move in each", "method": {"name": "lattice dynamics at Γ, starting from the crystal as relaxed in vdW-DF-cx", "program": "VASP 6.6.1", "run_in": "vdW-DF-cx", "as_run": ["VASP calculated the vibrations at Γ from displacements in vdW-DF-cx, for the relaxed crystal."], "in_general": "The harmonic frequencies at the zone centre of the primitive cell are calculated in the ground state's own method and magnetic order, for a metal or an insulator. They leave out the longitudinal shift, anharmonicity and the rest of the zone, so they can't show that a crystal is stable. Against 15 or more crystals' measurements, r²SCAN's and HSE06's highest frequency was typically 2 or 3% off, more if soft. Our DFT code gives the force constants, or VASP the forces on displaced atoms, from which our own scripts take them. The scripts impose the crystal's symmetry and the acoustic sum rule, and find the modes."}, "notes": ["VASP calculated the vibrations at Γ from displacements in vdW-DF-cx, for the relaxed crystal."], "values": {"lowest_optical_vibration_at_Γ_in_cm⁻¹": 122, "highest_vibration_at_Γ_without_the_longitudinal_shift_in_cm⁻¹": 122}, "structure": {"cell": {"a": 6.165}, "sites": [["Hg", "4a", 0, 0, 0], ["Se", "4c", 0.25, 0.25, 0.25]], "relaxed_in": "vdW-DF-cx", "starting_structure": "a measured one from the Crystallography Open Database"}, "notes_on_the_results": {"notes": ["Optical vibrations at Γ in cm⁻¹: 122 (×3). Its kinetic energy is 72% Se and 28% Hg.", "Each element's frequency in cm⁻¹, if one of its atoms moved in every primitive cell, all in step, with the other atoms held, as a root mean square over sites and directions: Hg 65 and Se 103. The root mean square of all the frequencies at Γ, with the three acoustic ones as zero, is 86 cm⁻¹."]}, "run_times": {"this_calculation": ["VASP, vdW-DF-cx forces in one displaced cell for Γ phonons, 2 runs (2 atoms, 15×15×15 k-mesh): 2.1 to 2.5 min each on 16 vCPUs."]}}